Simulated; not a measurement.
{"subject": "A step of wet etching: the Si–H bond of SiH₂(SiH₃)–H, attacked in water by H₂O₂ with NH₃, as an oxidant, with 3 further water molecules", "context": "The cluster is a free molecule that stands for one site of silicon, with no lattice to hold it. The etchant is met in the SC-1 clean. Clusters and etchants are crossed systematically, so this needn't be a workable etch, and one step's rate isn't a film's etch rate.", "cluster_smiles": "[SiH3][SiH2:1][H:2]", "etchant_smiles": "[OH:3][OH:4].N", "numbered_atoms": "1 is the centre, 2 leaves it, and 3 or an atom like it attacks, and parts from 4. Protons on N, O, S and halogens are free to move, so the names are of the starting forms.", "total_charge": 0, "method": {"search": "A learned potential (OrbMol-v2), with a correction for the solvent that we fitted to DFT, searched at random for the complexes, intermediates and saddles, with protons passing directly or by way of the other molecules. It kept only paths on which the named etchant breaks the named bond, though a water may bind the centre too, and which leave the cluster's other bonds whole. So an attack by another of the molecules, on another bond or on a capping group may be faster. Most of that search ran on a quicker network that we taught to copy the potential, which then refined the lowest. All structures are closed shells, so no path by way of radicals, or of the solid's own electrons and holes, was searched.", "structures_and_vibrations": "B3LYP-D4 in PySCF, in a C-PCM continuum of water with SMD's radii (but at least 2 Å for metals), then converged the lowest candidates, followed each saddle downhill to both its ends by relaxations in short steps, and gave the vibrations, by differences of its forces. Its basis is def2-SVP on H to F, and def2-TZVP on heavier atoms without the main groups' f functions, with diffuse functions on N, chalcogens and halogens. Every structure, vibration and energy here is from DFT or beyond. ", "energies": "Final energies are single points by PySCF, in the def2-TZVPD basis with density fitting, in SMD's continuum of water at 25 °C, with SMD18's radii for Br and I and at least 2 Å for each metal. Elements past Kr have def2's scalar-relativistic core potentials, and there is no other relativity, no spin–orbit coupling and no counterpoise correction. The second continuum is C-PCM, with 1.2 times the van der Waals radii (1.32 Å for H, and at least 2.4 Å for metals) and no surface tensions. The values in a vacuum are on the same structures. There most ions with two or more negative charges don't bind their last electrons, which only the basis holds in. CCSD(T) is a composite estimate of its basis limit in a vacuum, with ωB97M-V's solvation energy added: Hartree–Fock in quadruple zeta, MP2's correlation extrapolated from triple and quadruple zeta (both by PySCF), and Psi4's DLPNO-CCSD(T) less its local MP2 in triple zeta, with its normal cut-offs, but for a tight one on pairs and looser ones on triples. The bases are jun-cc-pV(n+d)Z for H, B to F and Al to Cl, cc-pwCVnZ for the d block, and aug-cc-pwCVnZ less its highest diffuse shell for the heavier p block, with core potentials from Cu on. The d block's outer cores and the heavier p block's d shells are correlated, and other cores are frozen. On 14 small reactions of ours, the local approximation was 0.014 eV (0.6% of their mean size) from canonical CCSD(T) on average, and at most 0.04 eV (3%), and bound every complex a little too weakly.", "charges_and_bond_orders": "Charges, Wiberg's bond orders (both in intrinsic atomic orbitals) and frontier levels are ωB97M-V's in SMD. Atoms are numbered by their lines in that point's own structure, and angles are in degrees.", "free_energies": "A free energy adds to each method's energy the zero-point and thermal terms of a rigid rotor and harmonic oscillator, with Grimme's free-rotor entropy for soft modes, at 1 mol/L. Each state is the lowest arrangement that was found for it, with no symmetry number or entropy of conformers, so values are for one bond. Changes of conformer and of hydrogen bonds, the moves of protons away from an intermediate's centre or within the reactants' and products' complexes, and a metal's uptake of water are all taken to be fast.", "barriers_and_rates": "The barrier is the largest rise in free energy along the path, from the separate reactants, their complex, or any intermediate that is reached before that rise's top. B3LYP-D4, with estimated thermal terms, judges which minima off the path are so reached. But where such a minimum seemed deep enough to raise the barrier, and its way in lay within about 30 kJ/mol of that top, ωB97M-V at 25 °C settles it for all methods. Every method's barrier is along the path that is lowest by ωB97M-V, which needn't be its own lowest. Rates are Eyring's, with no tunnelling or recrossing. The continuum is that of pure water at 25 °C at every temperature, which is a rough stand-in for a hot or concentrated bath, and its own entropy is counted in the energy. Bringing molecules together costs a gas's entropy here, so a barrier from the separate reactants probably grows too fast with temperature, by roughly 15 kJ/mol in 100 K, and these rates give no reliable activation energy."}, "known_errors": "These calculations missed their check against measurements, in every method. On 31 measured rates of molecules in water, ωB97M-V's barriers are 13 kJ/mol (17%) off on average, which is over a hundredfold in rate. It orders 49 of 53 clearly different pairs of molecules' rates rightly, but its differences are about as far off as the measured ones are large. Against 19 etch rates of Si, Ge and their compounds, each taken as one site's barrier, it's 27 kJ/mol (30%) off, and orders only 16 of 21 clear pairs rightly, so it doesn't predict selectivities. Its 22 activation energies are 30 kJ/mol (51%) too low on average. No molecule tested an oxidation, fluoride's attack on Si, or any bond of Si or Ge but Si–O, and nothing tested HfO₂, ZrO₂, a low-k film or any III–V compound but AlN. For Si–Si and Si–H bonds, ωB97M-V's barriers are 4 kJ/mol (5%) off on average against five etch rates of silicon, in baths with no oxidant. In our oxidations by peroxides, ωB97M-V is on average 14 kJ/mol (about 12% of the barrier) above CCSD(T) at 100 highest saddles whose O–O is over 1.7 Å, by up to 49, but on average level with it at 292 shorter ones. So a barrier with a long O–O is probably too high, and its choice between two mechanisms with unlike O–O lengths is unreliable. The products' complex is the lowest oxidised form that was found, which may lie further steps beyond the last saddle. In our own tests, three new searches in place of the one, with an earlier and less thorough way of following them up, moved 102 barriers by 4 kJ/mol (6%) on average, 13 of them by over 10, and by at most 26. Converging and vibrating the structures again in a triple-zeta basis on every atom moved 21 smaller cases' barriers by 1.2 kJ/mol (1.4%) on average, and by at most 4. The forces leave out the grid's response. Adding it, on a finer grid, moved 34 structures' free energies by 0.3 kJ/mol on average (0.4% of a typical barrier), and by at most 3.", "separate_reactants": {"about": "The zero of every level is the cluster alone at 1 mol/L, and the etchant together with its waters at 1 mol/L, each in the continuum. That leaves out the coming together of NH₃ and H₂O₂ from a dilute bath, whose free energy is +3 kJ/mol by ωB97M-V at 1 mol/L, from three waters round each.", "cluster": {"centre": "Si2", "centre's_charge": 0.39, "centre's_neighbours": [{"atoms": "Si2–H6", "group": "H, which leaves", "length_ang": 1.487, "bond_order": 0.96, "charge": -0.13}, {"atoms": "Si2–Si1", "group": "SiH₃", "length_ang": 2.348, "bond_order": 1.01, "charge": 0.39, "angle_from_the_leaving_atom": 110}, {"atoms": "Si2–H7", "group": "H", "length_ang": 1.487, "bond_order": 0.96, "charge": -0.13, "angle_from_the_leaving_atom": 109}, {"atoms": "Si2–H8", "group": "H", "length_ang": 1.487, "bond_order": 0.96, "charge": -0.13, "angle_from_the_leaving_atom": 109}], "highest_filled_eV": -10.248, "lowest_empty_eV": 1.155}, "etchant_with_its_waters": {"molecules": "H₂O₂ + NH₃ + 3 H₂O", "highest_filled_eV": -10.094}}, "mechanism": "oxidation in several steps", "lowest_path_found": [{"point": "the reactants' complex", "molecules": "Si₂H₆ + H₂O₂ + NH₃ + 3 H₂O", "free_energy_at_25_C_kJ_per_mol": {"ωB97M-V": 28.3, "PBE0-D3(BJ)": 27.2, "r²SCAN-D4": 28.5, "LC-ωPBE-D3(BJ)": 27.0, "CCSD(T)": 30.1, "ωB97M-V in C-PCM": 36.7}, "energy_without_thermal_terms_by_ωB97M-V_kJ_per_mol": -21.9, "centre": "Si2", "centre's_charge": 0.38, "centre's_neighbours": [{"atoms": "Si2–H3", "group": "H, which leaves", "length_ang": 1.488, "bond_order": 0.96, "charge": -0.13}, {"atoms": "Si2–Si1", "group": "SiH₃", "length_ang": 2.347, "bond_order": 1.01, "charge": 0.38, "angle_from_the_leaving_atom": 110}, {"atoms": "Si2–H13", "group": "H", "length_ang": 1.484, "bond_order": 0.96, "charge": -0.13, "angle_from_the_leaving_atom": 108}, {"atoms": "Si2–H14", "group": "H", "length_ang": 1.486, "bond_order": 0.96, "charge": -0.13, "angle_from_the_leaving_atom": 108}]}, {"point": "saddle 1", "what": "Between the two ends of its descents, Si2–O5 forms.", "unstable_mode_per_cm": "60i", "that_mode_mostly_changes": ["Si2–O5"], "free_energy_at_25_C_kJ_per_mol": {"ωB97M-V": 63.7, "PBE0-D3(BJ)": 64.5, "r²SCAN-D4": 57.6, "LC-ωPBE-D3(BJ)": 67.5, "CCSD(T)": 70.3, "ωB97M-V in C-PCM": 67.8}, "energy_without_thermal_terms_by_ωB97M-V_kJ_per_mol": 2.0, "centre": "Si2", "centre's_charge": 0.47, "centre's_neighbours": [{"atoms": "Si2–H3", "group": "H, which leaves", "length_ang": 1.492, "bond_order": 0.92, "charge": -0.17}, {"atoms": "Si2–Si1", "group": "SiH₃", "length_ang": 2.351, "bond_order": 0.99, "charge": 0.36, "angle_from_the_leaving_atom": 117}, {"atoms": "Si2–O5", "group": "O(O)", "length_ang": 2.159, "bond_order": 0.22, "charge": -0.53, "hydrogen_bonds_accepted": 2, "angle_from_the_leaving_atom": 77}, {"atoms": "Si2–H13", "group": "H", "length_ang": 1.489, "bond_order": 0.93, "charge": -0.16, "angle_from_the_leaving_atom": 119}, {"atoms": "Si2–H14", "group": "H", "length_ang": 1.536, "bond_order": 0.83, "charge": -0.25, "angle_from_the_leaving_atom": 98}]}, {"point": "intermediate 1", "what": "an adduct", "molecules": "Si₂H₇O₂⁻ + NH₄⁺ + 3 H₂O", "free_energy_at_25_C_kJ_per_mol": {"ωB97M-V": 57.7, "PBE0-D3(BJ)": 58.7, "r²SCAN-D4": 51.7, "LC-ωPBE-D3(BJ)": 62.2, "CCSD(T)": 64.5, "ωB97M-V in C-PCM": 61.2}, "energy_without_thermal_terms_by_ωB97M-V_kJ_per_mol": -3.5, "centre": "Si2", "centre's_charge": 0.51, "centre's_neighbours": [{"atoms": "Si2–H3", "group": "H, which leaves", "length_ang": 1.498, "bond_order": 0.9, "charge": -0.18}, {"atoms": "Si2–Si1", "group": "SiH₃", "length_ang": 2.352, "bond_order": 0.98, "charge": 0.33, "angle_from_the_leaving_atom": 119}, {"atoms": "Si2–O5", "group": "O(O)", "length_ang": 2.0, "bond_order": 0.29, "charge": -0.53, "hydrogen_bonds_accepted": 2, "angle_from_the_leaving_atom": 80}, {"atoms": "Si2–H13", "group": "H", "length_ang": 1.493, "bond_order": 0.92, "charge": -0.18, "angle_from_the_leaving_atom": 121}, {"atoms": "Si2–H14", "group": "H", "length_ang": 1.557, "bond_order": 0.79, "charge": -0.27, "angle_from_the_leaving_atom": 95}]}, {"point": "saddle 2", "what": "Between the two ends of its descents, H3–O5 forms, Si2–H3 breaks and O4–O5 breaks.", "unstable_mode_per_cm": "628i", "that_mode_mostly_changes": ["H3–O5", "O4–O5"], "free_energy_at_25_C_kJ_per_mol": {"ωB97M-V": 112.7, "PBE0-D3(BJ)": 96.3, "r²SCAN-D4": 66.8, "LC-ωPBE-D3(BJ)": 131.8, "CCSD(T)": 104.8, "ωB97M-V in C-PCM": 115.4}, "energy_without_thermal_terms_by_ωB97M-V_kJ_per_mol": 57.6, "centre": "Si2", "centre's_charge": 0.64, "centre's_neighbours": [{"atoms": "Si2–H3", "group": "H, which leaves", "length_ang": 1.618, "bond_order": 0.54, "charge": -0.19}, {"atoms": "Si2–Si1", "group": "SiH₃", "length_ang": 2.363, "bond_order": 0.95, "charge": 0.32, "angle_from_the_leaving_atom": 93}, {"atoms": "Si2–O5", "group": "O(O)", "length_ang": 1.761, "bond_order": 0.55, "charge": -0.56, "hydrogen_bonds_accepted": 1, "angle_from_the_leaving_atom": 63}, {"atoms": "Si2–H13", "group": "H", "length_ang": 1.518, "bond_order": 0.8, "charge": -0.24, "angle_from_the_leaving_atom": 157}, {"atoms": "Si2–H14", "group": "H", "length_ang": 1.506, "bond_order": 0.88, "charge": -0.19, "angle_from_the_leaving_atom": 94}], "other_changing_bonds": [{"atoms": "H3–O5", "length_ang": 1.761, "bond_order": 0.2}, {"atoms": "O4–O5", "length_ang": 1.67, "bond_order": 0.74}]}, {"point": "the products' complex", "molecules": "Si₂H₅O⁻ + NH₄⁺ + 4 H₂O", "free_energy_at_25_C_kJ_per_mol": {"ωB97M-V": -388.0, "PBE0-D3(BJ)": -390.5, "r²SCAN-D4": -392.1, "LC-ωPBE-D3(BJ)": -391.0, "CCSD(T)": -398.0, "ωB97M-V in C-PCM": -385.7}, "energy_without_thermal_terms_by_ωB97M-V_kJ_per_mol": -445.8, "centre": "Si2", "centre's_charge": 0.87, "centre's_neighbours": [{"atoms": "Si2–H3", "group": "H(O), which leaves", "length_ang": 3.782, "bond_order": 0, "charge": 0.4}, {"atoms": "Si2–Si1", "group": "SiH₃", "length_ang": 2.36, "bond_order": 0.95, "charge": 0.31}, {"atoms": "Si2–O5", "group": "O", "length_ang": 1.618, "bond_order": 0.89, "charge": -1.03, "hydrogen_bonds_accepted": 3}, {"atoms": "Si2–H13", "group": "H", "length_ang": 1.499, "bond_order": 0.88, "charge": -0.2}, {"atoms": "Si2–H14", "group": "H", "length_ang": 1.498, "bond_order": 0.88, "charge": -0.2}], "imaginary_modes_counted_as_real_per_cm": ["3i"]}], "barrier": {"at_25_C_kJ_per_mol": {"ωB97M-V": 112.7, "PBE0-D3(BJ)": 96.3, "r²SCAN-D4": 66.8, "LC-ωPBE-D3(BJ)": 131.8, "CCSD(T)": 104.8, "ωB97M-V in C-PCM": 115.4}, "range_over_the_methods_kJ_per_mol": 65.0, "that_range_as_percent_of_ωB97M-V's_barrier": 58, "by_ωB97M-V_it_runs": "from the separate reactants to saddle 2", "its_parts_by_ωB97M-V_kJ_per_mol": {"energy_in_a_vacuum": 67.9, "the_continuum": -10.2, "zero_point_energy": 4.7, "thermal_enthalpy": -0.5, "minus_T_times_entropy": 50.8}, "the_same_rise_by_the_structures'_B3LYP-D4_kJ_per_mol": 108.1}, "rates": [{"celsius": 25, "barrier_by_ωB97M-V_kJ_per_mol": 112.7, "log10_of_the_rate_per_second_with_1_mol_per_L_of_etchant_with_its_parts_together": {"ωB97M-V": -7.0, "PBE0-D3(BJ)": -4.1, "r²SCAN-D4": 1.1, "LC-ωPBE-D3(BJ)": -10.3, "CCSD(T)": -5.6, "ωB97M-V in C-PCM": -7.4}}, {"celsius": 80, "barrier_by_ωB97M-V_kJ_per_mol": 122.3, "log10_of_the_rate_per_second_with_1_mol_per_L_of_etchant_with_its_parts_together": {"ωB97M-V": -5.2, "PBE0-D3(BJ)": -2.8, "r²SCAN-D4": 1.6, "LC-ωPBE-D3(BJ)": -8.0, "CCSD(T)": -4.0, "ωB97M-V in C-PCM": -5.6}}], "another_path": {"mechanism": "oxidation in one step", "points": ["the reactants' complex", {"point": "saddle 3", "what": "Between the two ends of its descents, Si2–O5 forms, H3–O5 forms, Si2–H3 breaks, O4–O5 breaks and H21 moves from O7 to O4.", "unstable_mode_per_cm": "655i", "that_mode_mostly_changes": ["H3–O5", "O4–O5"], "free_energy_at_25_C_kJ_per_mol": {"ωB97M-V": 116.7, "PBE0-D3(BJ)": 98.0, "r²SCAN-D4": 64.9, "LC-ωPBE-D3(BJ)": 134.7, "CCSD(T)": 102.6, "ωB97M-V in C-PCM": 122.5}, "energy_without_thermal_terms_by_ωB97M-V_kJ_per_mol": 68.4, "centre": "Si2", "centre's_charge": 0.64, "centre's_neighbours": [{"atoms": "Si2–H3", "group": "H, which leaves", "length_ang": 1.629, "bond_order": 0.51, "charge": -0.18}, {"atoms": "Si2–Si1", "group": "SiH₃", "length_ang": 2.36, "bond_order": 0.95, "charge": 0.33, "angle_from_the_leaving_atom": 93}, {"atoms": "Si2–O5", "group": "O(O)", "length_ang": 1.758, "bond_order": 0.55, "charge": -0.55, "hydrogen_bonds_accepted": 2, "angle_from_the_leaving_atom": 61}, {"atoms": "Si2–H13", "group": "H", "length_ang": 1.504, "bond_order": 0.89, "charge": -0.19, "angle_from_the_leaving_atom": 94}, {"atoms": "Si2–H14", "group": "H", "length_ang": 1.515, "bond_order": 0.81, "charge": -0.24, "angle_from_the_leaving_atom": 156}], "other_changing_bonds": [{"atoms": "H3–O5", "length_ang": 1.727, "bond_order": 0.22}, {"atoms": "O4–O5", "length_ang": 1.694, "bond_order": 0.72}]}, "the products' complex"], "barrier_at_25_C_kJ_per_mol": {"ωB97M-V": 116.7, "PBE0-D3(BJ)": 98.0, "r²SCAN-D4": 64.9, "LC-ωPBE-D3(BJ)": 134.7, "CCSD(T)": 102.6, "ωB97M-V in C-PCM": 122.5}}, "net_reaction": {"about": "That bond's reaction with the neutral reagent, between separate molecules in the continuum with no explicit water, each at 1 mol/L but for water, which is pure. The path's own products may differ from these, as by taking up water. Against eight measured equilibria, ωB97M-V's net reactions are 28 kJ/mol (109%) too favourable for the four in which HF replaces a borate's OH, and 6 (47%) off on average for the rest.", "smiles": "OO + [SiH3][SiH3] >> O + O[SiH2][SiH3]", "free_energy_at_25_C_kJ_per_mol": {"ωB97M-V": -406.1, "PBE0-D3(BJ)": -399.2, "r²SCAN-D4": -401.0, "LC-ωPBE-D3(BJ)": -406.6, "CCSD(T)": -417.8, "ωB97M-V in C-PCM": -403.6}, "energy_without_thermal_terms_by_ωB97M-V_kJ_per_mol": -423.4}, "starts_in_the_search": 8576, "series": ["Si–H, with H or SiH₃ on the centre, in which what changes is the number of SiH₃ groups on the centre", "Si(SiH₃)–H, with H or OH on the centre, in which what changes is the number of OH groups on the centre", "Si(SiH₃)–H, with H or F on the centre, in which what changes is the number of F groups on the centre", "SiH₂(SiH₃)–H with each etchant"], "structures_ang": {"the separate cluster": ["Si 0.959 0.636 -0.232", "Si -0.959 -0.636 0.233", "H 0.786 1.385 -1.506", "H 1.211 1.614 0.860", "H 2.148 -0.247 -0.360", "H -1.225 -1.594 -0.873", "H -0.777 -1.407 1.492", "H -2.143 0.249 0.387"], "the reactants' complex": ["Si 2.077 -1.905 -0.170", "Si -0.252 -2.188 -0.264", "H -0.576 -3.374 -1.101", "O -0.229 2.881 -0.050", "O 0.790 1.881 0.157", "N 1.177 1.054 -2.335", "O 0.170 0.607 2.495", "O -2.502 1.442 -0.158", "O -2.467 0.037 2.185", "H 2.440 -0.731 0.663", "H 2.629 -1.707 -1.536", "H 2.709 -3.115 0.420", "H -0.909 -0.999 -0.862", "H -0.808 -2.409 1.096", "H -1.073 2.345 -0.074", "H 1.144 1.860 -2.964", "H 2.073 0.591 -2.501", "H 0.963 1.523 -0.797", "H 0.448 0.408 -2.648", "H 0.780 -0.130 2.646", "H 0.439 0.994 1.625", "H -2.547 0.892 0.667", "H -2.402 0.798 -0.876", "H -2.576 -0.914 2.032", "H -1.497 0.159 2.350"], "saddle 1": ["Si 2.170 -2.139 1.332", "Si 2.738 -0.103 0.303", "H 2.210 1.145 0.927", "O 0.364 -1.066 -1.363", "O 0.678 -0.072 -0.343", "N -1.320 -0.142 1.400", "O -2.572 1.728 -0.436", "O -0.064 2.279 -1.282", "O -2.338 -0.673 -1.764", "H 3.247 -2.654 2.228", "H 1.897 -3.220 0.344", "H 0.945 -2.008 2.171", "H 3.014 -0.117 -1.160", "H 4.190 0.021 0.789", "H -0.601 -0.913 -1.524", "H -1.033 0.147 2.340", "H -1.991 0.541 1.011", "H -1.762 -1.065 1.456", "H -0.464 -0.171 0.735", "H -1.702 2.094 -0.747", "H -3.238 2.409 -0.609", "H 0.283 1.396 -0.943", "H 0.436 2.951 -0.796", "H -2.540 0.206 -1.364", "H -2.546 -0.575 -2.706"], "intermediate 1": ["Si 2.078 -2.265 1.219", "Si 2.629 -0.199 0.240", "H 2.265 1.069 0.950", "O 0.418 -0.932 -1.437", "O 0.759 0.054 -0.422", "N -1.205 0.011 1.436", "O -2.593 1.714 -0.417", "O -0.135 2.397 -1.329", "O -2.325 -0.770 -1.575", "H 2.463 -2.254 2.662", "H 2.863 -3.376 0.601", "H 0.644 -2.675 1.171", "H 3.045 -0.182 -1.194", "H 4.079 -0.262 0.804", "H -0.572 -0.871 -1.475", "H -0.886 0.353 2.348", "H -1.907 0.661 1.039", "H -1.622 -0.918 1.554", "H -0.388 -0.032 0.748", "H -1.756 2.120 -0.765", "H -3.298 2.363 -0.557", "H 0.277 1.545 -1.001", "H 0.327 3.102 -0.852", "H -2.551 0.134 -1.249", "H -2.611 -0.786 -2.501"], "saddle 2": ["Si -0.594 1.555 2.561", "Si -1.696 -0.274 1.547", "H -2.467 0.665 0.479", "O -0.459 -1.894 -0.587", "O -1.498 -0.659 -0.160", "N -0.032 1.039 -1.879", "O 1.910 -1.273 0.578", "O 2.407 1.202 -0.461", "O 0.074 -1.500 -3.250", "H 0.048 1.223 3.869", "H 0.492 2.087 1.686", "H -1.521 2.699 2.810", "H -0.845 -1.438 2.022", "H -2.936 -0.547 2.357", "H -0.975 -2.668 -0.304", "H 0.110 0.343 -2.633", "H -0.688 0.605 -1.196", "H 0.880 1.219 -1.398", "H -0.421 1.909 -2.255", "H 1.787 -1.265 1.540", "H 1.030 -1.545 0.211", "H 2.307 1.852 0.251", "H 2.268 0.323 -0.022", "H 0.942 -1.885 -3.445", "H -0.124 -1.771 -2.320"], "the products' complex": ["Si 1.986 0.422 -2.691", "Si 0.091 1.543 -1.842", "H 2.320 1.488 1.213", "O 1.539 1.023 1.549", "O -0.279 0.993 -0.366", "N -0.463 -1.650 0.190", "O 1.876 -1.663 1.878", "O -2.910 -1.322 1.679", "O -2.593 1.259 0.842", "H 1.757 -1.050 -2.747", "H 3.178 0.643 -1.823", "H 2.352 0.867 -4.067", "H -1.026 1.356 -2.823", "H 0.389 3.011 -1.858", "H 0.867 1.056 0.800", "H -3.736 -1.661 1.301", "H -0.457 -2.276 -0.620", "H -1.355 -1.752 0.714", "H -0.383 -0.633 -0.119", "H 1.733 -1.875 2.813", "H 1.828 -0.673 1.827", "H -1.701 1.215 0.374", "H -2.877 -0.366 1.414", "H -2.477 1.904 1.555", "H 0.343 -1.861 0.810"], "saddle 3": ["Si -0.351 0.871 2.632", "Si -1.429 -0.589 1.122", "H -1.958 0.641 0.193", "O -0.016 -1.793 -1.215", "O -1.021 -0.581 -0.589", "N 0.675 1.421 -1.576", "O 2.189 -1.723 0.326", "O 2.965 0.854 -0.065", "O -2.710 -0.422 -2.801", "H 0.883 1.447 2.023", "H -1.217 2.029 3.001", "H 0.071 0.212 3.904", "H -2.798 -0.896 1.662", "H -0.744 -1.910 1.407", "H -0.595 -2.564 -1.097", "H 1.569 1.284 -1.039", "H 0.317 2.369 -1.420", "H 0.846 1.289 -2.578", "H -0.025 0.720 -1.241", "H 1.929 -1.917 1.239", "H 1.347 -1.797 -0.202", "H 2.871 1.330 0.775", "H 2.720 -0.085 0.147", "H -2.151 -0.454 -1.994", "H -3.367 0.264 -2.612"]}, "run_times": ["search by a learned potential (OrbMol-v2) plus a model of solvation (25 atoms): 702 s on 32 vCPUs (Intel Xeon).", "convergence of saddles, with the descents to their ends, by B3LYP-D4 in C-PCM water, in PySCF, 3 runs (25 atoms): 567 to 779 s each on 8 vCPUs (AMD EPYC).", "relaxation of the lowest candidates by B3LYP-D4 in C-PCM water, in PySCF, 3 runs (25 atoms): 250 to 420 s each on 8 vCPUs (AMD EPYC, Intel Xeon).", "vibrations by B3LYP-D4 in C-PCM water, in PySCF, 7 runs (17 to 25 atoms): 131 to 865 s each on 16 vCPUs (AMD EPYC, Intel Xeon).", "search by a learned potential (OrbMol-v2) plus a model of solvation, 4 runs (3 to 9 atoms): 10 to 60 s each on 4 vCPUs (AMD EPYC).", "relaxation of the lowest candidates by B3LYP-D4 in C-PCM water, in PySCF, 5 runs (3 to 17 atoms): 16 to 174 s each on 4 vCPUs (AMD EPYC).", "vibrations by B3LYP-D4 in C-PCM water, in PySCF, 4 runs (3 to 9 atoms): 7 to 72 s each on 4 vCPUs (AMD EPYC).", "search by a learned potential (OrbMol-v2) plus a model of solvation (17 atoms): 508 s on 16 vCPUs (AMD EPYC).", "def2-TZVPD single points in PySCF, in four functionals in SMD water, and in ωB97M-V also in C-PCM and a vacuum, 11 runs (3 to 25 atoms): 18 to 1,039 s each on 4 vCPUs (AMD EPYC)."]}